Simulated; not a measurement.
{"formula": "AsTeS3", "space_group": "P2_1/c", "property": "electronic permittivity and Born charges", "method": {"name": "HSE06 perturbation theory, with the ions held, on the structure from r²SCAN+rVV10", "program": "dft", "known_error": "In our tests of HSE06 on 19 crystals without moments, the electronic permittivity was typically 2% from the measured one, and at worst 35% too low."}, "notes": ["The structure's stability wasn't tested in HSE06.", "The values leave out spin–orbit coupling."], "caution": "Some of these results are doubtful; see the notes after them.", "values": {"electronic_permittivity": null, "refractive_index": null, "principal_refractive_indices": null, "birefringence": null, "reflectance_below_the_gap": null, "electronic_polarisability_Å3_per_formula_unit": null, "electronic_permittivity_tensor": null, "born_charges_e": null}, "structure": {"cell": {"a": 3.569, "b": 16.459, "c": 9.016, "beta": 91.26}, "sites": [["As", "4e", 0.2515, 0.1237, 0.4737], ["Te", "4e", 0.2913, 0.5839, 0.6313], ["S", "4e", 0.2465, 0.7059, 0.9482], ["S", "4e", 0.2528, 0.029, 0.6586], ["S", "4e", 0.2747, 0.0949, 0.0657]], "relaxed_in": "r²SCAN+rVV10", "starting_structure": "a calculated one from the Alexandria database"}, "ground_state": {"method": "r²SCAN+rVV10", "program": "dft", "energy_above_hull_meV_per_atom": 113, "magnetic_order": "none"}, "notes_on_the_results": {"notes": ["The numbers that follow are only as calculated, and are too unsure to count as results. The response to a field didn't converge with the k-points of our usual mesh, and no finer one was run.", "Electronic permittivity ε∞, with the ions held: 6.02 along b, and from 8.43 to 12.95 in the plane of a and c, with a mean of 9.14. Well below the gap and above the vibrations, the mean gives a refractive index of 3.022, and the birefringence is 1.145.", "Born charges in e, as means over directions: As +2.30 (principal values +1.52, +2.08 and +3.31), Te +3.52 (principal values +0.08, +3.47 and +7.02), S1 −1.62 (principal values −2.94, −1.01 and −0.92), S2 −2.50 (principal values −3.65, −2.73 and −1.12), S3 −1.70 (principal values −4.48, −1.48 and +0.85).", "Where the gap without exact exchange is narrow or closed, as it is here, HSE06's electronic permittivity can be far off.", "The remaining notes are on the crystal's structure and ground state.", "In r²SCAN+rVV10, a gap as narrow as this crystal's is often half the real one, or less."]}, "run_times": {"this_property": ["HSE06 single point (20 atoms, 16 k-points): 26 s on 16 vCPUs (AMD EPYC).", "HSE06 DFPT permittivity and Born charges with their ground state (20 atoms, 16 k-points): 23 min on 32 vCPUs (Intel Xeon).", "Together these used 12 vCPU-hours."]}}